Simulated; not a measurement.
{"formula": "MgCO3", "space_group": "P321", "property": "large polarons", "method": {"name": "r²SCAN, by Fröhlich's model and Feynman's solution of it, from the band masses, the Born charges and the vibrations at Γ", "program": "dft", "known_error": "In our tests on six simple semiconductors and halides, the electrons' coupling lay within 20% of the value that follows from measurements in five (listed by Devreese, arXiv:cond-mat/0004497) and was half of it in CuCl (whose measured phonon we took from memory), and holes, edges of d or f bands and compounds of Pb, Bi or Po weren't tested."}, "notes": ["Masses are in electron masses, at the polar phonons' energy from each band edge, and α is the Fröhlich coupling. The model leaves out short-range forces, which can trap a carrier whatever its α.", "The remaining notes are on the crystal's structure and ground state.", "The gap in r²SCAN is typically 20 to 30% too narrow, by our tests."], "caution": "Some of these results are doubtful; see the notes after them.", "structure": {"cell": {"a": 4.62, "c": 7.644}, "sites": [["Mg", "1a", 0, 0, 0], ["Mg", "2d", "1/3", "2/3", 0.3366], ["C", "1b", 0, 0, 0.5], ["C", "2d", "1/3", "2/3", 0.8262], ["O", "3f", 0.7221, 0, 0.5], ["O", "6g", 0.0566, 0.3875, 0.8266]], "relaxed_in": "r²SCAN", "starting_structure": "a guess, made by putting other elements into another crystal's structure, and relaxing or resizing it with learned potentials"}, "values": {"electron_frohlich_coupling": 3.44, "electron_polaron_binding_meV": 272, "electron_polaron_mass_m_e": 2.4, "hole_frohlich_coupling": 6.97, "hole_polaron_binding_meV": null, "hole_polaron_mass_m_e": null, "mean_longitudinal_polar_phonon_meV": 76}, "ground_state": {"method": "r²SCAN", "program": "dft", "energy_above_hull_meV_per_atom": 28, "magnetic_order": "none"}, "notes_on_the_results": {"notes": ["ε∞ is 2.65 and ε₀ is 6.78, and 1/ε∞ − 1/ε₀, as a mean over directions, is 0.230. The longitudinal polar modes that screen most lie between 36 and 197 meV. One mean stands for them only roughly.", "Electrons, at A: the conductivity mass is 1.1, and α uses ⟨√m⟩² = 1.1. Summed over the polar modes, α is 3.44, and with a mean phonon of 75 meV the length √(ħ/2mω) is 6.7 Å. The polaron is bound by 272 meV, and its mass is 2.4.", "Holes, at K: the conductivity mass is 3.2, and α uses ⟨√m⟩² = 4.3, over 3 bands. Summed over the polar modes, α is 6.97, and with a mean phonon of 72 meV the length √(ħ/2mω) is 3.5 Å. The polaron is bound by 583 meV, and its mass is 180. With the band's anisotropy, the coupling is taken to add to the polaron's mass as α = 8.85 would in a round band. The bands' mixing, which is left out, would make the polaron heavier. By direction and band, the masses run from about 1.4 to 73 or more, so one mass stands for them only roughly. The polaron's binding and mass count as no value, since so strongly coupled a carrier may well trap itself and hop, which a large polaron's model doesn't describe.", "The remaining notes are on the crystal's structure and ground state.", "The crystal lies 28 meV per atom above another structure of this formula, a measured one (COD 9000971) in space group R-3c."]}, "run_times": {"this_property": ["r²SCAN DFPT Γ-point phonons, permittivity and Born charges with their ground state (15 atoms, 75 k-points, further k-points of its own for the field's response): 19 s on 16 vCPUs (Intel Xeon).", "r²SCAN single point with band energies, 3 runs (15 atoms, 75 k-points): from 3 s (bands at 1 k-point) to 8 s (bands at 71 k-points) on 4 vCPUs (AMD EPYC), summing to 18 s.", "Together these used 6.3 vCPU-minutes."]}}